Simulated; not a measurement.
{"formula": "BaPdAgSb2", "space_group": "I-4m2", "property": "relaxed structure and formation energy", "method": {"name": "r²SCAN+rVV10", "program": "dft"}, "notes": ["A learned potential took the relaxation's first steps, and DFT finished it. No distortion of lower symmetry was looked for, except any that an order of spins or orbitals brings, so the crystal may be unstable against one.", "The values with spin–orbit coupling rest on a further run, with no atom moved. All the others leave it out.", "The hull is built from a list of measured and predicted phases of these elements, in the same method. Most of those were relaxed by a learned potential and then loosely by DFT, which in a few left the potential's cell as it was.", "In our tests the cohesive energies of 22 transition metals missed by 0.4 eV per atom on average, and a compound carries its elements' errors in proportion.", "The states at the Fermi level are averaged over about 0.1 eV.", "The formation energy is relative to bcc Ba, fcc Pd (ferromagnetic in r²SCAN+rVV10, unlike the real metal; the moments lower that metal by about 10 meV per Pd atom), fcc Ag and rhombohedral Sb."], "structure": {"cell": {"a": 4.74, "c": 11.392}, "sites": [["Ba", "2a", 0, 0, 0], ["Pd", "2c", 0, 0.5, 0.25], ["Ag", "2d", 0, 0.5, 0.75], ["Sb", "4e", 0, 0, 0.3726]], "relaxed_in": "r²SCAN+rVV10", "before_relaxation": {"source": "a calculated one from the Alexandria database", "space_group": "I-4m2", "cell": {"a": 4.805, "c": 11.54}, "sites": [["Ba", "2a", 0, 0, 0], ["Pd", "2c", 0, 0.5, 0.25], ["Ag", "2d", 0, 0.5, 0.75], ["Sb", "4e", 0, 0, 0.3713]]}}, "values": {"formation_energy_eV_per_atom": -0.699, "energy_above_hull_meV_per_atom": 64, "cohesive_energy_eV_per_atom": 3.79, "band_gap_eV": 0.0, "states_at_fermi_level_per_eV_per_atom": 0.28, "unenhanced_sommerfeld_coefficient_mJ_per_K2_per_mol_of_atoms": 0.65, "density_g_per_cm3": 7.72, "volume_Å3_per_atom": 25.59, "magnetic_order": "none", "formation_energy_with_spin_orbit_eV_per_atom": -0.696, "band_gap_with_spin_orbit_eV": 0.0, "states_at_fermi_level_with_spin_orbit_per_eV_per_atom": 0.28, "dimensions_of_bonding": 3, "is_polar": false, "nearest_neighbours_Å": {"Ag–Sb": 2.75, "Pd–Sb": 2.75, "Ba–Sb": 3.65}, "neighbours": {"Ba": "8 Sb at 3.65 Å, 4 Pd at 3.71 Å and 4 Ag at 3.71 Å [2 more Sb at 4.24 Å]", "Pd": "4 Sb at 2.75 Å, 4 Ag at 3.35 Å and 4 Ba at 3.71 Å", "Ag": "4 Sb at 2.75 Å, 4 Pd at 3.35 Å and 4 Ba at 3.71 Å", "Sb": "2 Pd at 2.75 Å, 2 Ag at 2.75 Å, 1 Sb at 2.90 Å and 4 Ba at 3.65 Å [1 more Ba at 4.24 Å]"}, "lowest_mixture_of_other_formulas": [{"formula": "BaPdSb2", "space_group": "Cmcm", "share_of_atoms": 0.8, "formation_energy_eV_per_atom": -0.915, "structure_is_from": "the Materials Project"}, {"formula": "Ag", "share_of_atoms": 0.2}], "energy_above_that_mixture_meV_per_atom": 32}, "notes_on_the_results": {"notes": ["The crystal lies 64 meV per atom above another structure of this formula, one from OQMD in space group P4/nmm. That structure has a formation energy of −0.763 eV per atom and 25.3 Å³ per atom, and is listed with 10 atoms in its primitive cell. On its own mesh of k-points, that structure's gap is zero in r²SCAN+rVV10.", "No lower state came from starting with parallel or opposed spins."], "on_the_method": {"known_error": "On compounds with a large volume per atom in our tests, it missed measured formation enthalpies by 0.06 eV per atom and volumes by 1.7% on average. Its competing phases and elements may have used any of our builds. Put on one zero, their energies agreed within 0.13 meV per atom in nine of ten, but about one magnetic run in fifty ended in another state."}}, "run_times": {"relaxation_and_ground_state": ["The learned potential PET-MAD, first guess at the structure, which DFT may not use (5 atoms): 14 s on 4 vCPUs (AMD EPYC).", "r²SCAN+rVV10 single point, 7 runs: from 10 s (5 atoms, 256 k-points, light settings) to 31 s (10 atoms, 128 k-points, spin-polarised, light settings) on 4 vCPUs (Intel Xeon), summing to 2.4 min.", "r²SCAN+rVV10 single point, 2 runs (10 atoms, 128 k-points, spin-polarised, light settings): 15 to 19 s each on 16 vCPUs (Intel Xeon).", "r²SCAN+rVV10 relaxation (5 atoms, 288 k-points, 5 steps): 27 s on 4 vCPUs (Intel Xeon).", "r²SCAN+rVV10 relaxation (5 atoms, 864 k-points, 5 steps): 12 s on 16 vCPUs (Intel Xeon).", "r²SCAN+rVV10 single point with band energies (5 atoms, 400 k-points, bands at 153 k-points): 47 s on 4 vCPUs (Intel Xeon).", "r²SCAN+rVV10 single point with density of states (5 atoms, 147 k-points, 1,176-point k-mesh for the density of states): 30 s on 4 vCPUs (Intel Xeon).", "r²SCAN+rVV10+SOC single point with density of states (5 atoms, 147 k-points, 1,176-point k-mesh for the density of states): 22 s on 16 vCPUs (Intel Xeon).", "Together these used 35 vCPU-minutes."]}}